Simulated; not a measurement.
{"formula": "C14H16N2S4", "space_group": "C2/c", "property": "refractive index and optical absorption", "method": {"name": "r²SCAN+rVV10 by independent particles, moved to HSE06's gap, without excitons, local fields, phonons or spin–orbit coupling", "program": "dft", "known_error": "In our tests on three crystals of molecules or rare-gas atoms the refractive index was 6 to 9% too high, partly because their relaxed cells are denser than the measured ones."}, "notes": ["Local fields, which are strong in a molecule or a molecular ion, would lower the index most along its bonds, and can halve the birefringence.", "The onsets rest on HSE06's gap, which is too narrow in such crystals, and leave out excitons, which lower a real edge and so take back much of that error, or reverse it. In our two tests, that gap lay 0.3 and 0.4 eV above the measured edge of absorption.", "Coordinates of k are in the reciprocal axes of the conventional cell.", "The remaining notes are on the crystal's structure and ground state.", "In a crystal of molecules, the gap in r²SCAN+rVV10 was typically 35 to 45% narrower than by G₀W₀ in our tests."], "structure": {"cell": {"a": 23.525, "b": 7.171, "c": 8.716, "beta": 94.15}, "sites": [["C", "4e", 0, 0.0552, 0.25], ["C", "4e", 0, 0.6675, 0.25], ["C", "8f", 0.0384, 0.2354, 0.8486], ["C", "8f", 0.039, 0.041, 0.8487], ["C", "8f", 0.0809, 0.0622, 0.4549], ["C", "8f", 0.1326, 0.4912, 0.6412], ["C", "8f", 0.1551, 0.2432, 0.2713], ["C", "8f", 0.1865, 0.4535, 0.064], ["H", "4e", 0, 0.2063, 0.25], ["H", "4e", 0, 0.5164, 0.25], ["H", "8f", 0.0684, 0.3106, 0.9263], ["H", "8f", 0.0693, 0.2082, 0.4651], ["H", "8f", 0.0843, -0.0009, 0.5691], ["H", "8f", 0.0986, 0.4542, 0.5548], ["H", "8f", 0.1404, 0.3681, 0.7147], ["H", "8f", 0.177, 0.3841, 0.9537], ["H", "8f", 0.2148, 0.4291, 0.5466], ["N", "8f", 0.114, 0.6453, 0.7355], ["S", "8f", 0.1538, 0.0537, 0.396], ["S", "8f", 0.222, 0.2859, 0.1953]], "relaxed_in": "r²SCAN+rVV10", "starting_structure": "a measured one from the Crystallography Open Database"}, "values": {"refractive_index_at_long_wavelengths": 1.85, "electronic_permittivity": 3.43, "refractive_index_at_589_nm": 1.9, "refractive_index_at_589_nm_by_polarisation": {"at 10° from c": 1.8, "along b": 1.92, "at 14° from a": 1.97}, "birefringence_at_long_wavelengths": 0.15, "birefringence_at_589_nm": 0.17, "abbe_number": 26, "onset_of_direct_absorption_at_1_per_μm_eV": 4.55, "onset_above_band_gap_eV": 0.17, "onset_of_direct_absorption_at_10_per_μm_eV": 4.9, "direct_absorption_at_589_nm_per_μm": 0, "efficiency_of_an_ideal_solar_cell_0.5_μm_thick_by_direct_absorption_percent": 0.0}, "ground_state": {"method": "r²SCAN+rVV10", "program": "dft", "energy_above_hull_meV_per_atom": 184, "magnetic_order": "none"}, "notes_on_the_results": {"notes": ["Every transition is moved up by 0.91 eV, which makes the least direct gap 4.41 eV, as in HSE06. The band gap in HSE06 is 4.39 eV, and without phonons nothing is absorbed between the two.", "The transition across r²SCAN+rVV10's least direct gap, at a point near k = (0.82, 0, 0.22), is forbidden or nearly so: its Kane energy 2|p|²/m is under 0.01 eV. The first transition at that point whose mean Kane energy is 1 eV or more lies 0.51 eV higher.", "Some polarisation reaches 1 per μm at 4.51 eV, and at 4.73 eV all of them do, a spread of 0.22 eV. The first polarisation lies perpendicular to the bc plane and the last along c, 88° apart.", "Up to 11 eV, the mean ε₂, smoothed by 0.1 eV, has peaks of 5.2 at 5.6 eV and 2.6 at 8.7 eV.", "The remaining notes are on the crystal's structure and ground state.", "Its volume ends 8% smaller than in the measured structure from which it began. The calculation leaves out thermal and zero-point expansion."]}, "run_times": {"this_property": ["HSE06 single point with band energies (72 atoms, 9 k-points, bands at 7 k-points): 29 s on 16 vCPUs (AMD EPYC).", "r²SCAN+rVV10 single point with independent-particle optics (72 atoms, 24 k-points, 12-point k-mesh for the optics, 282 bands, k·p interpolation between the k-points): 53 s on 16 vCPUs (Intel Xeon).", "r²SCAN+rVV10 single point with independent-particle optics (72 atoms, 24 k-points, 1 k-point for the optics, 101 empty bands): 50 s on 16 vCPUs (Intel Xeon).", "Together these used 35 vCPU-minutes."]}}